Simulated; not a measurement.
{"formula": "K2AcScTe4", "space_group": "P2/m", "property": "relaxed structure and formation energy", "method": {"name": "r²SCAN+rVV10", "program": "dft", "known_error": "On compounds with a large volume per atom in our tests, it missed measured formation enthalpies by 0.06 eV per atom and volumes by 1.7% on average."}, "notes": ["A learned potential took the relaxation's first steps, and DFT finished it. No distortion of lower symmetry was looked for, except any that an order of spins or orbitals brings, so the crystal may be unstable against one.", "The values with spin–orbit coupling rest on a further run, with no atom moved. All the others leave it out.", "The hull is built from a list of measured and predicted phases of these elements, in the same method. Most of those were relaxed by a learned potential and then loosely by DFT, which in a few left the potential's cell as it was.", "In our tests the cohesive energies of 22 transition metals missed by 0.4 eV per atom on average, and a compound carries its elements' errors in proportion.", "A label such as K1 counts that element's sites, in the structure's order.", "The formation energy is relative to bcc K, hcp Sc (ferromagnetic in r²SCAN+rVV10, unlike the real metal; the moments lower that metal by about 40 meV per Sc atom), fcc Ac and trigonal Te.", "Our list of phases has no other structure of this formula, so none was compared.", "Actinium has no stable isotope, so this crystal is radioactive.", "The gap in r²SCAN+rVV10 is typically 20 to 30% too narrow, by our tests.", "With spin–orbit coupling a gap in r²SCAN+rVV10 is usually too narrow, so it needn't be nearer the real one than the gap without."], "structure": {"cell": {"a": 7.932, "b": 4.551, "c": 8.522, "beta": 107.83}, "sites": [["K", "1a", 0, 0, 0], ["K", "1e", 0.5, 0.5, 0], ["Sc", "1f", 0, 0.5, 0.5], ["Ac", "1g", 0.5, 0, 0.5], ["Te", "2m", 0.2106, 0, 0.7055], ["Te", "2n", 0.2322, 0.5, 0.2806]], "relaxed_in": "r²SCAN+rVV10", "before_relaxation": {"source": "a calculated one from the Alexandria database", "space_group": "P2/m", "cell": {"a": 7.975, "b": 4.587, "c": 8.661, "beta": 107.74}, "sites": [["K", "1a", 0, 0, 0], ["K", "1e", 0.5, 0.5, 0], ["Sc", "1f", 0, 0.5, 0.5], ["Ac", "1g", 0.5, 0, 0.5], ["Te", "2m", 0.2095, 0, 0.7021], ["Te", "2n", 0.2332, 0.5, 0.2845]]}}, "values": {"formation_energy_eV_per_atom": -1.574, "energy_above_hull_meV_per_atom": 48, "cohesive_energy_eV_per_atom": 4.06, "band_gap_eV": 1.45, "gap_is_direct": true, "least_direct_gap_eV": 1.45, "density_g_per_cm3": 4.88, "volume_Å3_per_atom": 36.61, "magnetic_order": "none", "formation_energy_with_spin_orbit_eV_per_atom": -1.567, "band_gap_with_spin_orbit_eV": 1.19, "least_direct_gap_with_spin_orbit_eV": 1.19, "dimensions_of_bonding": 3, "is_polar": false, "nearest_neighbours_Å": {"Sc–Te": 3.0, "Ac–Te": 3.28, "K–Te": 3.4}, "neighbours": {"K1": "6 Te (4 at 3.40 and 2 at 3.41 Å) [KTe₆ octahedron, angles 76 to 104°]", "K2": "6 Te (4 at 3.64 and 2 at 3.65 Å) [KTe₆ octahedron, angles 77 to 103°]", "Sc": "6 Te (2 at 3.00 and 4 at 3.04 Å) [ScTe₆ octahedron, angles 83 to 97°]", "Ac": "6 Te (4 at 3.28 and 2 at 3.29 Å) [AcTe₆ octahedron, angles 82 to 98°]", "Te1": "2 Sc at 3.04 Å, 1 Ac at 3.29 Å and 3 K (1 at 3.41 and 2 at 3.64 Å)", "Te2": "1 Sc at 3.00 Å, 2 Ac at 3.28 Å and 3 K (2 at 3.40 and 1 at 3.65 Å)"}, "lowest_mixture_of_other_formulas": [{"formula": "KAcTe2", "space_group": "R-3m", "share_of_atoms": 0.5, "formation_energy_eV_per_atom": -1.76, "structure_is_by_analogy": true}, {"formula": "KScTe2", "space_group": "R-3m", "share_of_atoms": 0.5, "formation_energy_eV_per_atom": -1.485, "structure_is_by_analogy": true}], "energy_above_that_mixture_meV_per_atom": 48}, "notes_on_the_results": {"notes": ["Through its 6 Te, Sc shares edges with 2 Sc and 4 Ac. Through its 6 Te, Ac shares edges with 4 Sc and 2 Ac. That count leaves out K.", "No moments survive from a start with parallel spins.", "The band gap is direct, at Γ."]}, "run_times": {"relaxation_and_ground_state": ["The learned potential PET-MAD, first guess at the structure, which DFT may not use (8 atoms): 15 s on 4 vCPUs (AMD EPYC).", "r²SCAN+rVV10 single point, 2 runs (8 atoms): 17 s (24 k-points) and 64 s (32 k-points, spin-polarised) on 4 vCPUs (Intel Xeon).", "r²SCAN+rVV10 relaxation (8 atoms, 32 k-points, 9 steps): 2.5 min on 4 vCPUs (Intel Xeon).", "r²SCAN+rVV10 relaxation (8 atoms, 140 k-points, 2 steps): 27 s on 16 vCPUs (Intel Xeon).", "r²SCAN+rVV10 single point with band energies (8 atoms, 32 k-points, bands at 96 k-points): 9 s on 16 vCPUs (AMD EPYC).", "r²SCAN+rVV10 single point with band energies (8 atoms, 32 k-points, bands at 21 k-points): 29 s on 4 vCPUs (Intel Xeon).", "r²SCAN+rVV10+SOC single point with band energies, 2 runs (8 atoms, 24 k-points): 25 s (bands at 11 k-points) and 4.8 min (with a search for the band edges over many further k-points) on 16 vCPUs.", "Together these used 1.9 vCPU-hours."]}}